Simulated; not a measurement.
{"formula": "CuGeO3", "space_group": "Pbam", "property": "magnetic ground state among collinear orders", "method": {"name": "r²SCAN", "program": "dft", "known_error": "On insulators without a U in our tests, it told rightly whether a magnet has a net moment or is an antiferromagnet in 124 of 135, missed measured ordered moments by 0.4 μB on average, and gave an order to 9 of 22 that really have none. Its competing phases and elements may have used any of our builds. Put on one zero, their energies agreed within 0.13 meV per atom in nine of ten, but about one magnetic run in fifty ended in another state."}, "notes": ["The moments are spins alone, and a site's is that within a sphere whose radius is about 0.4 of its atom's shortest bond.", "A label such as Cu1 counts that element's sites, in the structure's order.", "A crystal with this formula and space group has been made, but this one began from another, predicted structure, and needn't have the same arrangement of atoms."], "caution": "Some of these results are doubtful; see the notes after them.", "values": {"magnetic_order": "antiferromagnetic", "kind_of_order_is_decided_in_this_method": true, "net_moment_μB_per_formula_unit": 0.0, "site_moments_μB": {"Cu1": [0.69, -0.69], "Cu2": [0.68, -0.68], "O1": [0.14, -0.14], "O2": [0.11, -0.11]}, "list_of_orders": [{"order": "the ground state's order (spins opposed in half of the Cu1–Cu1 pairs at 2.89 Å, all of the Cu1–Cu2 pairs at 4.12 Å, half at 5.03 Å and all at 5.05 Å)", "energy_meV_per_magnetic_atom": -10.8}, {"order": "spins opposed in half of the Cu1–Cu1 pairs at 2.89 Å, all of the Cu1–Cu2 pairs at 4.12 Å, half at 5.03 Å and half at 5.05 Å", "energy_meV_per_magnetic_atom": -10.7}, {"order": "spins opposed in half of the Cu1–Cu1 pairs at 2.89 Å, all of the Cu1–Cu2 pairs at 4.12 Å, half at 5.03 Å and none at 5.05 Å", "energy_meV_per_magnetic_atom": -10.6}, {"order": "spins opposed in all of the Cu1–Cu1 pairs at 2.89 Å, all of the Cu1–Cu2 pairs at 4.12 Å, none at 5.03 Å and all at 5.05 Å", "energy_meV_per_magnetic_atom": -9.2}, {"order": "parallel spins", "energy_meV_per_magnetic_atom": 0}]}, "structure": {"cell": {"a": 8.224, "b": 10.103, "c": 5.793}, "sites": [["Cu", "4e", 0, 0, 0.2482], ["Cu", "4f", 0, 0.5, 0.2489], ["Ge", "4g", 0.1515, 0.2635, 0], ["Ge", "4h", 0.2372, 0.7055, 0.5], ["O", "4g", 0.0153, 0.6271, 0], ["O", "4g", 0.1057, 0.095, 0], ["O", "4h", 0.0537, 0.618, 0.5], ["O", "4h", 0.0942, 0.0993, 0.5], ["O", "8i", 0.2389, 0.8078, 0.2519]], "relaxed_in": "r²SCAN", "starting_structure": "a calculated one from the Open Quantum Materials Database"}, "ground_state": {"method": "r²SCAN", "program": "dft", "energy_above_hull_meV_per_atom": 33}, "notes_on_the_results": {"notes": ["By their coarse meshes of k-points, the list's energies can be several meV off.", "Spins are parallel out to 2.88 Å, and opposed in all of the Cu2–Cu2 pairs at 2.91 Å and in all of the Cu1–Cu1 pairs at 2.92 Å.", "This is the lowest state found from 56 collinear starts. The list's distances and energies, per Cu, are from rougher runs with fewer k-points, on the structure relaxed from parallel spins. With the two compared states relaxed and with the full k-points, this state lies 12.1 meV per Cu below parallel spins. In rougher runs, whose k-points may differ, another magnetic order lies only 2.6 meV per Cu above the one that is given, and has a gap in r²SCAN that is about 0.3 eV narrower. The list leaves out further states, from −10.6 up.", "Without a U, the gap in r²SCAN of a compound with moments on an open d shell can be several times too narrow."]}}